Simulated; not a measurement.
{"formula": "SrAlO(BO3)", "space_group": "Pccn", "property": "large polarons", "method": {"name": "r²SCAN, by Fröhlich's model and Feynman's solution of it, from the band masses, the Born charges and the vibrations at Γ", "program": "dft", "known_error": "In our tests on six simple semiconductors and halides, the electrons' coupling lay within 20% of the value that follows from measurements in five (listed by Devreese, arXiv:cond-mat/0004497) and was half of it in CuCl (whose measured phonon we took from memory), and holes, edges of d or f bands and compounds of Pb, Bi or Po weren't tested."}, "notes": ["Masses are in electron masses, at the polar phonons' energy from each band edge, and α is the Fröhlich coupling. The model leaves out short-range forces, which can trap a carrier whatever its α.", "Here k is in the reciprocal vectors of the cell that is given.", "The remaining notes are on the crystal's structure and ground state.", "The gap in r²SCAN is typically 20 to 30% too narrow, by our tests."], "caution": "The crystal's structure or ground state is in some doubt; see the notes after the results.", "values": {"electron_frohlich_coupling": 3.01, "electron_polaron_binding_meV": 167, "electron_polaron_mass_m_e": 0.97, "hole_frohlich_coupling": null, "hole_polaron_binding_meV": null, "hole_polaron_mass_m_e": null, "mean_longitudinal_polar_phonon_meV": 53}, "structure": {"cell": {"a": 8.894, "b": 14.256, "c": 5.799}, "sites": [["Sr", "8e", 0.081, 0.1508, 0.2102], ["Al", "8e", 0.2091, 0.5712, 0.6282], ["B", "8e", 0.0977, 0.0873, 0.7136], ["O", "8e", 0.0262, 0.5384, 0.7188], ["O", "8e", 0.1164, 0.1801, 0.7629], ["O", "8e", 0.1965, 0.6244, 0.3571], ["O", "8e", 0.2093, 0.0429, 0.5856]], "relaxed_in": "r²SCAN", "starting_structure": "a calculated one from the Materials Project"}, "ground_state": {"method": "r²SCAN", "program": "dft", "energy_above_hull_meV_per_atom": 70, "magnetic_order": "none"}, "notes_on_the_results": {"notes": ["ε∞ is 2.68 and ε₀ is 7.84, and 1/ε∞ − 1/ε₀, as a mean over directions, is 0.245. The longitudinal polar modes that screen most lie between 23 and 169 meV. One mean stands for them only roughly.", "Electrons, at Γ: the conductivity mass is 0.51, and α uses ⟨√m⟩² = 0.51. Summed over the polar modes, α is 3.01, and with a mean phonon of 53 meV the length √(ħ/2mω) is 11.8 Å. The polaron is bound by 167 meV, and its mass is 0.97.", "Holes, at the zone-boundary point k = (0.5, 0.5, 0): the conductivity mass is 6.4, and α uses ⟨√m⟩² = 8.0, over 2 bands. Summed over the polar modes, α is 12.01, and with a mean phonon of 53 meV the length √(ħ/2mω) is 3.0 Å. The polaron is bound by 955 meV, and its mass is 2600. The bands' mixing, which is left out, would make the polaron heavier. By direction and band, the masses run from about 2.4 to 19 or more, so one mass stands for them only roughly. The polaron's binding and mass are unsure, since so strongly coupled a carrier may well trap itself and hop, which a large polaron's model doesn't describe. None of these numbers for the holes counts as a value, since in r²SCAN another valley at Γ, or a flat stretch of the band, lies within 0.05 eV of their edge, and the model leaves that out.", "The remaining notes are on the crystal's structure and ground state.", "The crystal's relaxation moved far from the starting structure.", "Another structure of this formula, one from OQMD in space group Pccn too but with its atoms arranged differently, lies 69 meV per atom below the crystal."]}, "run_times": {"this_property": ["r²SCAN DFPT Γ-point phonons, permittivity and Born charges with their ground state (56 atoms, 12 k-points, further k-points of its own for the field's response): 3.7 min on 16 vCPUs (AMD EPYC).", "r²SCAN single point with band energies, 4 runs (56 atoms, 12 k-points): from 13 s (bands at 7 k-points) to 43 s (bands at 56 k-points) on 16 vCPUs (AMD EPYC), summing to 1.9 min.", "Together these used 89 vCPU-minutes."]}}